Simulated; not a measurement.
{"material": "amorphous La₀.₉Si₀.₁O₁.₅₅ on Si", "family": "amorphous insulators on silicon, germanium and other cubic channels", "design": {"channel": "Si", "host": "La", "guest": "Si", "share": 0.1, "nitrogen": 0}, "what": "one periodic stack of amorphous La₀.₉Si₀.₁O₁.₅₅ and Si(001), with two interfaces", "formula": "La36O78Si92", "method": "A stack is periodic, with two abrupt interfaces on Si(001), and has no native oxide, interlayer, hydrogen or fixed charge. The insulator has just enough extra anions to take the electrons of the faces' cut bonds. The insulator was melted and quenched between the faces by the learned potential PET-MAD, with every mass set to 25 u, under restraints that keep the channel whole, its back bonds free of anions, the anions apart and the film unpolarised. Then r²SCAN relaxed it for up to about eight steps at one k-point, with the channel's inner planes held, and lined up the two sides by the potentials at their atoms. The insulator's edges are medians over 6 cells of the glass alone, which PET-MAD quenched and r²SCAN relaxed. They are from PBE0 with 1/ε∞ of exact exchange, in one snapshot of PET-MAD's zero-point and 300 K vibrations. The channel's edges are HSE06's at r²SCAN's lattice, with the valence edge raised as spin–orbit coupling raises r²SCAN's. The code is our DFT code, but for the channel's lattice and spin–orbit shift and the glass's ε∞, which are VASP's.", "check_against_measurements": {"summary": "This method failed its check, against internal photoemission from one group on 12 channels and photoemission from seven groups on silicon. Between channels, a change in the insulator's conduction edge over the channel's valence edge was 0.68 eV off (root mean square), where 0.5 was allowed and predicting no change gives 0.70. A change of insulator was 0.69 eV off for electrons, against 0.64, and 0.87 for holes, against 0.92. Without silica, both were about twice as far off as predicting no change. Against internal photoemission, the conduction edges of insulators other than silica lay 0.5 eV too low on silicon, on average, and 0.5 eV too high on germanium. Barriers for holes were 0.7 eV too high on average, and Al₂O₃'s and HfO₂'s on silicon 0.9 to 2.3 eV too high. Nine of the alloy channels weren't compared, SiGe among them. The channel's gap, which the barrier for electrons subtracts, is unchecked, as are the density, the permittivity and the bonds.", "properties": {}}, "caveats": ["The potential feels no long-range field, and it sets where the ions near the interface end up, and so the interface's dipole. Melting eight pairs again in r²SCAN moved their mean barriers by up to 0.7 eV, and the standard errors leave that out.", "A stack has a gap if r²SCAN gives it over 0.3 eV at its one k-point. The others are averaged in, and the mean is unsound if they are the majority.", "By our own rule, a cell is partly crystallised if its cations' strongest Bragg peak is over half a perfect crystal's. Glassy ones have 0.15 to 0.4 of it, and some lie between.", "The hybrid's gaps of these glasses can miss those of real films by about 2 eV either way. Silica's is 9.9 eV against a measured 8.9 (Afanas'ev and Stesmans, 2000)."], "against_photoemission": "This very pair wasn't compared. In the check's AlLaO₃ on Si, the insulator's conduction edge over the channel's valence edge is within 0.1 eV of one group's measured value, and the barrier for holes is 0.36 eV above what follows from that group's gap of the insulator. In the check's LaLuO₃ on Si, the insulator's conduction edge over the channel's valence edge is 0.12 eV below one group's measured value, and the barrier for holes is 0.21 eV above what follows from that group's gap of the insulator. In the check's LaScO₃ on Si, the insulator's conduction edge over the channel's valence edge is 0.18 eV below one group's measured value, and the barrier for holes is within 0.1 eV of what follows from that group's gap of the insulator. This design may miss by another amount.", "this_stack": {"electron_barrier_ev": 1.546, "hole_barrier_ev": 2.778, "r2scan_gap_at_one_k_point_ev": 1.088}, "mean_of_all_stacks": {"electron_barrier_ev": 1.986, "hole_barrier_ev": 2.338, "percent_with_a_gap": 100.0}, "partly_crystallised": false, "strongest_bragg_peak_of_the_cations": 0.218, "mean_atom_of_the_channel_faces": {"bonds_to_insulator_anions": 2.0, "bonds_to_insulator_cations": 0.0, "bonds_along_the_face": 0.0, "share_with_under_four_bonds": 0.0}, "largest_force_left_ev_angstrom": 0.078, "quench_ps": 13.8, "structure_from_learned_potential": {"lattice_angstrom": [[10.88, 0.0, 0.0], [0.0, 10.88, 0.0], [0.0, 0.0, 31.993]], "sites_fractional": [["Si", 0.0298, 0.0099, 0.4242], ["Si", 0.2347, 0.2192, 0.4353], ["Si", 0.0229, 0.5295, 0.4306], ["Si", 0.2473, 0.7227, 0.4269], ["Si", 0.5175, 0.0344, 0.4228], ["Si", 0.7465, 0.2319, 0.4243], ["Si", 0.5261, 0.4997, 0.4268], ["Si", 0.7215, 0.723, 0.4206], ["Si", 0.1284, 0.3726, 0.3913], ["Si", 0.3691, 0.1327, 0.3831], ["Si", 0.1414, 0.8704, 0.384], ["Si", 0.3787, 0.6084, 0.384], ["Si", 0.6384, 0.374, 0.3819], ["Si", 0.8836, 0.1177, 0.3829], ["Si", 0.6167, 0.8746, 0.3821], ["Si", 0.8816, 0.6255, 0.3836], ["Si", 0.0032, 0.254, 0.3427], ["Si", 0.2536, 0.0009, 0.34], ["Si", 0.0038, 0.7547, 0.3411], ["Si", 0.2466, 0.4923, 0.3421], ["Si", 0.5013, 0.2543, 0.3406], ["Si", 0.7504, 0.9983, 0.3406], ["Si", 0.4931, 0.7459, 0.3405], ["Si", 0.756, 0.5027, 0.3397], ["Si", 0.125, 0.125, 0.2975], ["Si", 0.375, 0.375, 0.2975], ["Si", 0.125, 0.625, 0.2975], ["Si", 0.375, 0.875, 0.2975], ["Si", 0.625, 0.125, 0.2975], ["Si", 0.875, 0.375, 0.2975], ["Si", 0.625, 0.625, 0.2975], ["Si", 0.875, 0.875, 0.2975], ["Si", 0.0, 0.0, 0.255], ["Si", 0.25, 0.25, 0.255], ["Si", 0.0, 0.5, 0.255], ["Si", 0.25, 0.75, 0.255], ["Si", 0.5, 0.0, 0.255], ["Si", 0.75, 0.25, 0.255], ["Si", 0.5, 0.5, 0.255], ["Si", 0.75, 0.75, 0.255], ["Si", 0.125, 0.375, 0.2125], ["Si", 0.375, 0.125, 0.2125], ["Si", 0.125, 0.875, 0.2125], ["Si", 0.375, 0.625, 0.2125], ["Si", 0.625, 0.375, 0.2125], ["Si", 0.875, 0.125, 0.2125], ["Si", 0.625, 0.875, 0.2125], ["Si", 0.875, 0.625, 0.2125], ["Si", 0.0, 0.25, 0.17], ["Si", 0.25, 0.0, 0.17], ["Si", 0.0, 0.75, 0.17], ["Si", 0.25, 0.5, 0.17], ["Si", 0.5, 0.25, 0.17], ["Si", 0.75, 0.0, 0.17], ["Si", 0.5, 0.75, 0.17], ["Si", 0.75, 0.5, 0.17], ["Si", 0.125, 0.125, 0.1275], ["Si", 0.375, 0.375, 0.1275], ["Si", 0.125, 0.625, 0.1275], ["Si", 0.375, 0.875, 0.1275], ["Si", 0.625, 0.125, 0.1275], ["Si", 0.875, 0.375, 0.1275], ["Si", 0.625, 0.625, 0.1275], ["Si", 0.875, 0.875, 0.1275], ["Si", 0.0002, 0.0008, 0.0857], ["Si", 0.2479, 0.2507, 0.0832], ["Si", 0.003, 0.4978, 0.0843], ["Si", 0.248, 0.7516, 0.0868], ["Si", 0.5006, 0.998, 0.0849], ["Si", 0.7479, 0.2536, 0.0853], ["Si", 0.5025, 0.498, 0.0856], ["Si", 0.754, 0.7456, 0.0837], ["Si", 0.1238, 0.3739, 0.0388], ["Si", 0.3723, 0.1219, 0.0419], ["Si", 0.1261, 0.8783, 0.0438], ["Si", 0.373, 0.6229, 0.0469], ["Si", 0.627, 0.3808, 0.0406], ["Si", 0.8758, 0.127, 0.0449], ["Si", 0.6271, 0.8702, 0.0424], ["Si", 0.8824, 0.6224, 0.0402], ["Si", 0.9765, 0.2625, 0.9991], ["Si", 0.2685, 0.9765, 0.9993], ["Si", 0.0283, 0.7353, 0.0007], ["Si", 0.2377, 0.5218, 0.0008], ["Si", 0.5177, 0.2289, 0.0026], ["Si", 0.7357, 0.0175, 0.004], ["Si", 0.4792, 0.7604, 0.0041], ["Si", 0.7765, 0.4831, 0.9968], ["O", 0.6738, 0.3378, 0.894], ["La", 0.5181, 0.2293, 0.4992], ["La", 0.5011, 0.1304, 0.7456], ["Si", 0.4485, 0.775, 0.7488], ["La", 0.1307, 0.8763, 0.5841], ["O", 0.0565, 0.325, 0.8502], ["O", 0.8771, 0.3162, 0.6721], ["O", 0.8654, 0.362, 0.9859], ["O", 0.9906, 0.6798, 0.7803], ["O", 0.1821, 0.4267, 0.5429], ["O", 0.1169, 0.1234, 0.4438], ["La", 0.9939, 0.4675, 0.7929], ["O", 0.3415, 0.7433, 0.7148], ["O", 0.4175, 0.3606, 0.8664], ["La", 0.9888, 1.0, 0.9205], ["La", 0.1979, 0.4647, 0.8834], ["La", 0.3398, 0.5078, 0.7432], ["O", 0.7865, 0.2638, 0.4715], ["O", 0.969, 0.9499, 0.4657], ["La", 0.8978, 0.3349, 0.9006], ["O", 0.8466, 0.5024, 0.8488], ["O", 0.4999, 0.6914, 0.9603], ["O", 0.2991, 0.495, 0.955], ["O", 0.2191, 0.0032, 0.9521], ["O", 0.4115, 0.5261, 0.5944], ["La", 0.4576, 0.9705, 0.6002], ["O", 0.6652, 0.4162, 0.6161], ["O", 0.0135, 0.2026, 0.9546], ["O", 0.3086, 0.865, 0.8727], ["O", 0.9402, 0.277, 0.568], ["O", 0.7097, 0.208, 0.8028], ["La", 0.9246, 0.1237, 0.5114], ["O", 0.8252, 0.6366, 0.6921], ["La", 0.6355, 0.6314, 0.5798], ["O", 0.4163, 0.6227, 0.8852], ["O", 0.5136, 0.6477, 0.5259], ["O", 0.3329, 0.8, 0.5782], ["O", 0.5863, 0.7533, 0.7301], ["O", 0.6254, 0.8818, 0.5525], ["O", 0.1027, 0.0614, 0.546], ["La", 0.9089, 0.6596, 0.8973], ["O", 0.1537, 0.7741, 0.6505], ["La", 0.3012, 0.6001, 0.5303], ["La", 0.5238, 0.4798, 0.9283], ["La", 0.2177, 0.2245, 0.5623], ["O", 0.236, 0.3035, 0.6334], ["O", 0.8726, 0.925, 0.5528], ["O", 0.0037, 0.0729, 0.7019], ["La", 0.1297, 0.1714, 0.7986], ["O", 0.0207, 0.4932, 0.9204], ["O", 0.992, 0.7903, 0.9552], ["Si", 0.3741, 0.3228, 0.8198], ["La", 0.0343, 0.6876, 0.7013], ["O", 0.7858, 0.9893, 0.9576], ["O", 0.883, 0.8622, 0.7205], ["O", 0.4326, 0.6668, 0.7851], ["La", 0.1, 0.2913, 0.6879], ["O", 0.6984, 0.7955, 0.8242], ["O", 0.7219, 0.111, 0.5447], ["O", 0.1364, 0.4975, 0.7197], ["O", 0.4776, 0.0053, 0.6793], ["La", 0.9302, 0.7568, 0.5016], ["Si", 0.9854, 0.9617, 0.735], ["La", 0.6469, 0.1341, 0.9151], ["La", 0.7839, 0.2392, 0.6124], ["O", 0.7204, 0.0057, 0.6165], ["O", 0.4576, 0.4953, 0.6843], ["O", 0.3728, 0.866, 0.9898], ["O", 0.959, 0.5119, 0.4758], ["O", 0.4747, 0.0175, 0.4718], ["O", 0.2614, 0.0147, 0.6219], ["O", 0.6149, 0.6224, 0.4368], ["La", 0.2608, 0.9758, 0.6926], ["O", 0.4278, 0.9064, 0.772], ["O", 0.1454, 0.6409, 0.9897], ["O", 0.2588, 0.1673, 0.7293], ["O", 0.2508, 0.4012, 0.8067], ["O", 0.941, 0.8582, 0.8652], ["O", 0.4725, 0.3531, 0.7829], ["La", 0.1106, 0.8315, 0.8239], ["O", 0.3006, 0.2386, 0.4803], ["O", 0.3455, 0.1758, 0.8197], ["O", 0.6242, 0.2622, 0.703], ["O", 0.6249, 0.1213, 0.9936], ["La", 0.662, 0.3964, 0.8224], ["O", 0.1141, 0.8865, 0.7423], ["La", 0.6744, 0.8933, 0.6815], ["O", 0.7358, 0.539, 0.9521], ["La", 0.812, 0.2026, 0.7346], ["O", 0.0976, 0.6896, 0.5437], ["O", 0.1293, 0.6648, 0.8706], ["O", 0.1358, 0.0406, 0.8587], ["La", 0.3276, 0.0681, 0.8863], ["O", 0.7749, 0.4705, 0.763], ["La", 0.7774, 0.6974, 0.7662], ["La", 0.4943, 0.793, 0.8439], ["O", 0.6864, 0.0212, 0.7442], ["O", 0.1285, 0.6367, 0.4427], ["O", 0.0019, 0.2878, 0.7575], ["La", 0.6956, 0.4713, 0.6889], ["O", 0.8381, 0.1135, 0.8828], ["O", 0.4419, 0.1943, 0.5678], ["O", 0.8281, 0.6334, 0.5518], ["O", 0.5419, 0.0045, 0.8722], ["La", 0.2852, 0.7322, 0.9272], ["La", 0.7714, 0.9996, 0.8232], ["La", 0.5328, 0.8089, 0.4861], ["O", 0.3201, 0.7564, 0.4697], ["La", 0.361, 0.6771, 0.6419], ["O", 0.7477, 0.7885, 0.4655], ["La", 0.4441, 0.348, 0.6288], ["La", 0.9819, 0.4817, 0.5471], ["O", 0.4811, 0.2665, 0.9551], ["Si", 0.7366, 0.9737, 0.566], ["O", 0.5506, 0.7727, 0.6332], ["O", 0.9541, 0.02, 0.7815], ["O", 0.4889, 0.4271, 0.4688], ["O", 0.6253, 0.1387, 0.4324]]}, "structure_after_r2scan": {"lattice_angstrom": [[10.88, 0.0, 0.0], [0.0, 10.88, 0.0], [0.0, 0.0, 31.993]], "sites_fractional": [["Si", 0.0272, 0.0092, 0.4223], ["Si", 0.2312, 0.2199, 0.4327], ["Si", 0.0185, 0.5337, 0.4291], ["Si", 0.2462, 0.7229, 0.4257], ["Si", 0.5201, 0.0376, 0.4209], ["Si", 0.7499, 0.231, 0.422], ["Si", 0.528, 0.4977, 0.4251], ["Si", 0.7194, 0.7247, 0.4195], ["Si", 0.1247, 0.374, 0.391], ["Si", 0.37, 0.1342, 0.3818], ["Si", 0.1422, 0.8709, 0.3833], ["Si", 0.3781, 0.607, 0.3837], ["Si", 0.6408, 0.3735, 0.3805], ["Si", 0.883, 0.1153, 0.3807], ["Si", 0.6163, 0.8753, 0.3809], ["Si", 0.8795, 0.6281, 0.3823], ["Si", 0.003, 0.2537, 0.3419], ["Si", 0.2541, 0.0015, 0.3393], ["Si", 0.0043, 0.7556, 0.3405], ["Si", 0.2452, 0.4924, 0.3417], ["Si", 0.5023, 0.2551, 0.3399], ["Si", 0.7494, 0.9976, 0.3395], ["Si", 0.4923, 0.7449, 0.3402], ["Si", 0.7561, 0.5036, 0.3388], ["Si", 0.125, 0.125, 0.2975], ["Si", 0.375, 0.375, 0.2975], ["Si", 0.125, 0.625, 0.2975], ["Si", 0.375, 0.875, 0.2975], ["Si", 0.625, 0.125, 0.2975], ["Si", 0.875, 0.375, 0.2975], ["Si", 0.625, 0.625, 0.2975], ["Si", 0.875, 0.875, 0.2975], ["Si", 0.0, 0.0, 0.255], ["Si", 0.25, 0.25, 0.255], ["Si", 0.0, 0.5, 0.255], ["Si", 0.25, 0.75, 0.255], ["Si", 0.5, 0.0, 0.255], ["Si", 0.75, 0.25, 0.255], ["Si", 0.5, 0.5, 0.255], ["Si", 0.75, 0.75, 0.255], ["Si", 0.125, 0.375, 0.2125], ["Si", 0.375, 0.125, 0.2125], ["Si", 0.125, 0.875, 0.2125], ["Si", 0.375, 0.625, 0.2125], ["Si", 0.625, 0.375, 0.2125], ["Si", 0.875, 0.125, 0.2125], ["Si", 0.625, 0.875, 0.2125], ["Si", 0.875, 0.625, 0.2125], ["Si", 0.0, 0.25, 0.17], ["Si", 0.25, 0.0, 0.17], ["Si", 0.0, 0.75, 0.17], ["Si", 0.25, 0.5, 0.17], ["Si", 0.5, 0.25, 0.17], ["Si", 0.75, 0.0, 0.17], ["Si", 0.5, 0.75, 0.17], ["Si", 0.75, 0.5, 0.17], ["Si", 0.125, 0.125, 0.1275], ["Si", 0.375, 0.375, 0.1275], ["Si", 0.125, 0.625, 0.1275], ["Si", 0.375, 0.875, 0.1275], ["Si", 0.625, 0.125, 0.1275], ["Si", 0.875, 0.375, 0.1275], ["Si", 0.625, 0.625, 0.1275], ["Si", 0.875, 0.875, 0.1275], ["Si", 0.9998, 0.0013, 0.0856], ["Si", 0.2468, 0.2509, 0.0836], ["Si", 0.0011, 0.4991, 0.084], ["Si", 0.2478, 0.752, 0.0866], ["Si", 0.4994, 0.9981, 0.0848], ["Si", 0.7477, 0.2539, 0.0851], ["Si", 0.5011, 0.4996, 0.0854], ["Si", 0.7526, 0.7464, 0.0837], ["Si", 0.121, 0.3726, 0.039], ["Si", 0.3694, 0.1214, 0.0421], ["Si", 0.1248, 0.8782, 0.0434], ["Si", 0.3722, 0.6241, 0.046], ["Si", 0.6248, 0.3816, 0.0406], ["Si", 0.8752, 0.1267, 0.0446], ["Si", 0.6252, 0.8702, 0.0422], ["Si", 0.8792, 0.6237, 0.0396], ["Si", 0.9731, 0.2634, 0.9984], ["Si", 0.2662, 0.9769, 0.9987], ["Si", 0.0267, 0.7355, 0.0002], ["Si", 0.2338, 0.5211, 0.0016], ["Si", 0.5151, 0.2286, 0.0036], ["Si", 0.7338, 0.0181, 0.0042], ["Si", 0.4775, 0.7623, 0.0029], ["Si", 0.7731, 0.4832, 0.9963], ["O", 0.662, 0.3387, 0.8934], ["La", 0.5052, 0.2276, 0.4995], ["La", 0.4904, 0.1329, 0.7439], ["Si", 0.45, 0.7778, 0.752], ["La", 0.1243, 0.8854, 0.5855], ["O", 0.0464, 0.325, 0.8509], ["O", 0.8644, 0.3266, 0.6709], ["O", 0.8612, 0.3618, 0.9854], ["O", 0.9829, 0.6848, 0.7794], ["O", 0.1759, 0.4315, 0.5426], ["O", 0.1142, 0.1236, 0.4406], ["La", 0.9952, 0.4751, 0.7955], ["O", 0.3333, 0.7453, 0.7216], ["O", 0.3995, 0.3485, 0.8674], ["La", 0.9817, 0.0021, 0.9202], ["La", 0.191, 0.4612, 0.8848], ["La", 0.3365, 0.5146, 0.7455], ["O", 0.8038, 0.2665, 0.467], ["O", 0.9639, 0.9511, 0.4636], ["La", 0.8872, 0.3378, 0.9004], ["O", 0.8368, 0.5073, 0.8479], ["O", 0.4983, 0.6955, 0.9584], ["O", 0.294, 0.4916, 0.9558], ["O", 0.2151, 0.0045, 0.9517], ["O", 0.4005, 0.5406, 0.5979], ["La", 0.4479, 0.9862, 0.6012], ["O", 0.6554, 0.4225, 0.6138], ["O", 0.0084, 0.2054, 0.9534], ["O", 0.298, 0.8619, 0.873], ["O", 0.9385, 0.2783, 0.5674], ["O", 0.6905, 0.2086, 0.8008], ["La", 0.9197, 0.1248, 0.5105], ["O", 0.8252, 0.6421, 0.6932], ["La", 0.6284, 0.6292, 0.579], ["O", 0.4045, 0.6158, 0.8859], ["O", 0.5036, 0.6478, 0.5251], ["O", 0.3264, 0.8115, 0.5814], ["O", 0.5819, 0.7593, 0.7283], ["O", 0.608, 0.8977, 0.5503], ["O", 0.0968, 0.0617, 0.5442], ["La", 0.9034, 0.6612, 0.8973], ["O", 0.1505, 0.8013, 0.6548], ["La", 0.2916, 0.6109, 0.5348], ["La", 0.5161, 0.476, 0.9295], ["La", 0.2036, 0.2276, 0.5664], ["O", 0.2266, 0.3179, 0.635], ["O", 0.8565, 0.9329, 0.5518], ["O", 0.9839, 0.0793, 0.7006], ["La", 0.1156, 0.173, 0.7973], ["O", 0.0123, 0.4951, 0.9209], ["O", 0.9946, 0.7908, 0.9542], ["Si", 0.3607, 0.3191, 0.8196], ["La", 0.0314, 0.6982, 0.7041], ["O", 0.7812, 0.9894, 0.9574], ["O", 0.8725, 0.8664, 0.7226], ["O", 0.449, 0.6645, 0.7871], ["La", 0.0893, 0.3047, 0.6889], ["O", 0.6923, 0.7995, 0.8254], ["O", 0.7112, 0.1232, 0.5424], ["O", 0.1337, 0.5076, 0.7203], ["O", 0.4575, 0.9954, 0.6775], ["La", 0.9218, 0.7631, 0.5032], ["Si", 0.969, 0.9729, 0.7358], ["La", 0.638, 0.1344, 0.916], ["La", 0.7748, 0.2467, 0.611], ["O", 0.7032, 0.0183, 0.6147], ["O", 0.4514, 0.508, 0.686], ["O", 0.3717, 0.8682, 0.9881], ["O", 0.9531, 0.5238, 0.4743], ["O", 0.4706, 0.0169, 0.4687], ["O", 0.2463, 0.0393, 0.6197], ["O", 0.6134, 0.6227, 0.4345], ["La", 0.2404, 0.9864, 0.6908], ["O", 0.4354, 0.9065, 0.777], ["O", 0.142, 0.6392, 0.9892], ["O", 0.2408, 0.1766, 0.7274], ["O", 0.2388, 0.4008, 0.8066], ["O", 0.9354, 0.8599, 0.8654], ["O", 0.4607, 0.3536, 0.7834], ["La", 0.1047, 0.8326, 0.8247], ["O", 0.2961, 0.24, 0.4776], ["O", 0.333, 0.1721, 0.8166], ["O", 0.6038, 0.2691, 0.6991], ["O", 0.6232, 0.1222, 0.9941], ["La", 0.6504, 0.3979, 0.8217], ["O", 0.1015, 0.9065, 0.746], ["La", 0.6741, 0.8959, 0.6804], ["O", 0.7311, 0.5364, 0.9512], ["La", 0.7982, 0.2145, 0.7337], ["O", 0.0889, 0.6969, 0.5458], ["O", 0.1166, 0.6542, 0.8653], ["O", 0.127, 0.0423, 0.8578], ["La", 0.318, 0.0699, 0.885], ["O", 0.7566, 0.471, 0.7613], ["La", 0.7674, 0.6949, 0.7678], ["La", 0.4905, 0.7926, 0.8469], ["O", 0.6748, 0.0324, 0.7383], ["O", 0.126, 0.6385, 0.4395], ["O", 0.9897, 0.2992, 0.7578], ["La", 0.6903, 0.4821, 0.6876], ["O", 0.8276, 0.1169, 0.8826], ["O", 0.431, 0.2006, 0.569], ["O", 0.8214, 0.6342, 0.5511], ["O", 0.5325, 0.0058, 0.8734], ["La", 0.2808, 0.731, 0.9281], ["La", 0.7575, 0.0055, 0.8234], ["La", 0.5264, 0.8101, 0.4858], ["O", 0.315, 0.7575, 0.4689], ["La", 0.3688, 0.6937, 0.6468], ["O", 0.7431, 0.7905, 0.4645], ["La", 0.4346, 0.3586, 0.6317], ["La", 0.9758, 0.4837, 0.5454], ["O", 0.4768, 0.2644, 0.9559], ["Si", 0.7212, 0.9862, 0.5643], ["O", 0.5619, 0.767, 0.6331], ["O", 0.931, 0.0385, 0.7804], ["O", 0.496, 0.4211, 0.4667], ["O", 0.6279, 0.1409, 0.4322]]}, "definitions": "The barrier for holes is the channel's valence edge less the insulator's, and that for electrons is the insulator's conduction edge less the channel's. By our own rule, the glass's valence edge passes over one filled level for every 20 anions, which in oxides usually puts it 0.2 to 0.7 eV under the highest, and with nitrogen can put it further. Its conduction edge passes over up to as many empty levels that are spread over fewer than ten atoms.", "run_times": ["r²SCAN and HSE06 on the channel's crystal in our DFT code (8 atoms): 26 s on 16 vCPUs (Intel Xeon).", "melt, quench and vibrations of the glass with PET-MAD, 6 runs (97 atoms): 786 to 857 s each on 4 vCPUs (Intel Xeon).", "r²SCAN relaxation of the glass in our DFT code, 6 runs (97 atoms): 129 to 767 s each on 16 vCPUs (AMD EPYC, Intel Xeon).", "levels of the glass in our DFT code, once with HSE06 and twice with dielectric-dependent PBE0, 6 runs (97 atoms): 252 to 488 s each on 16 vCPUs (AMD EPYC, Intel Xeon).", "melt and quench of the insulator on the channel with PET-MAD, 10 runs (206 atoms): 1,014 to 1,780 s each on 16 vCPUs (AMD EPYC).", "r²SCAN relaxation of the stack in our DFT code, 10 runs (206 atoms): 138 to 245 s each on 16 vCPUs (AMD EPYC, Intel Xeon)."]}